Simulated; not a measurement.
{"formula": "C16H15NOS", "space_group": "Cc", "property": "effective masses", "method": {"name": "r²SCAN+rVV10 without spin–orbit coupling or phonons, as the bare bands' conductivity masses, averaged over each edge's carriers at 300 K", "program": "The DFT code and BoltzTraP2 26.3.1"}, "notes": ["A carrier's mass is the harmonic mean over directions.", "The distance to the next band is the least at one k-point, among the states within 0.1 eV of the edge.", "Values are capped at 50 mₑ. A heavier mass is only rough, and the interpolation's noise can make it far too light.", "Coordinates of k are in the reciprocal axes of the conventional cell.", "The remaining notes are on the crystal's structure and ground state.", "In a crystal of molecules, the gap in r²SCAN+rVV10 was typically 35 to 45% narrower than by G₀W₀ in our tests."], "values": {"electron_mass_mₑ": 4.5, "electron_masses_by_direction_mₑ": {"along c": 1.6, "along b": 35, "along a": "over 50"}, "electron_density_of_states_mass_mₑ": 7.2, "effective_density_of_conduction_states_at_300_K_per_cm3": 4.9e+20, "conduction_bottom_at": "Γ", "distance_to_the_next_conduction_band_eV": 0.07, "hole_mass_mₑ": 11, "hole_masses_by_direction_mₑ": {"at 12° from [10−1]": 6.1, "at 21° from c": 14, "along b": 26}, "hole_density_of_states_mass_mₑ": 10, "effective_density_of_valence_states_at_300_K_per_cm3": 8.1e+20, "valence_top_at": "near k = (0.42, 0, 0.4)", "distance_to_the_next_valence_band_eV": 0.0}, "structure": {"cell": {"a": 11.72, "b": 13.995, "c": 7.632, "beta": 89.88}, "sites": [["C", "4a", 0, 0.0462, 0], ["C", "4a", 0.0369, 0.177, 0.7996], ["C", "4a", 0.0392, 0.3203, 0.4423], ["C", "4a", 0.0508, 0.2263, 0.3438], ["C", "4a", 0.0745, 0.4094, 0.7114], ["C", "4a", 0.0759, 0.1061, 0.9134], ["C", "4a", 0.1252, 0.2399, 0.7055], ["C", "4a", 0.1252, 0.3796, 0.8867], ["C", "4a", 0.1525, 0.173, 0.4081], ["C", "4a", 0.1906, 0.1796, 0.577], ["C", "4a", 0.2, 0.2943, 0.8379], ["C", "4a", 0.2891, 0.1236, 0.6095], ["C", "4a", 0.3239, 0.0746, 0.4638], ["C", "4a", 0.3435, 0.3752, 0.3562], ["C", "4a", 0.3833, 0.4445, 0.4714], ["C", "4a", 0.42, 0.3143, 0.2715], ["H", "4a", 0.032, -0.0077, 0.0895], ["H", "4a", 0.0541, 0.2424, 0.2041], ["H", "4a", 0.0578, 0.3586, 0.9782], ["H", "4a", 0.1291, 0.4606, 0.6428], ["H", "4a", 0.1666, 0.0965, 0.9334], ["H", "4a", 0.1732, 0.4377, 0.9461], ["H", "4a", 0.2247, 0.2499, 0.9491], ["H", "4a", 0.2774, 0.3183, 0.7703], ["H", "4a", 0.2527, 0.3678, 0.3325], ["H", "4a", 0.3348, 0.12, 0.7325], ["H", "4a", 0.3245, 0.4913, 0.54], ["H", "4a", 0.3942, 0.025, 0.4511], ["H", "4a", 0.3879, 0.2589, 0.1855], ["H", "4a", 0.4725, 0.3156, 0.8649], ["H", "4a", 0.4901, 0.0587, 0.2207], ["O", "4a", 0.0036, 0.3934, 0.3702], ["N", "4a", 0.0711, 0.32, 0.6113], ["S", "4a", 0.2371, 0.0976, 0.2877]], "relaxed_in": "r²SCAN+rVV10", "starting_structure": "a measured one from the Crystallography Open Database"}, "ground_state": {"method": "r²SCAN+rVV10", "program": "dft", "energy_above_hull_meV_per_atom": 166, "magnetic_order": "none"}, "notes_on_the_results": {"notes": ["Electrons, whose edge lies at Γ: 1.61 mₑ along c, 34.9 along b and 64 along a, with a harmonic mean of 4.52. Their density-of-states mass, with all bands and valleys, is 7.24 mₑ. At the edge's own wavevector, the next band lies 0.25 eV higher. Among the states within 0.1 eV of the edge, that vertical distance falls to about 0.07 eV.", "The remaining notes are on the crystal's structure and ground state.", "Its volume ends 6% smaller than in the measured structure from which it began. The calculation leaves out thermal and zero-point expansion."], "on_the_method": {"known_error": "We have no test on crystals of molecules or on bands as narrow as its electrons' and holes', whose masses depend strongly on the functional, and whose real carriers often hop as small polarons."}}, "run_times": {"this_property": ["r²SCAN+rVV10 single point with band energies, 6 runs (68 atoms, 16 k-points): from 17 s (bands at 2 k-points) to 2.3 min (bands at 320 k-points) on 16 vCPUs (Intel Xeon), summing to 7.4 min.", "BoltzTraP2, band interpolation and Boltzmann transport (68 atoms, 6 bands, 257 irreducible k-points): 6 s on 4 vCPUs (AMD EPYC).", "Together these used 2.0 vCPU-hours."]}}